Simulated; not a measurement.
{"formula": "ThPuBr5", "space_group": "P2_1/m", "property": "Bader charges", "method": {"name": "r²SCAN+rVV10, with Bader's analysis of the density", "program": "our DFT code", "known_error": "In our tests on over 100 crystals, our DFT code's and VASP's mean charges of an element differed by 0.01 e in the median, and by about 0.3 e at most, in perchlorates, where our DFT code's match a calculation with all the electrons."}, "notes": ["A Bader charge is not an oxidation state: in a salt it's usually smaller, and in an alloy it also counts how the atoms share the space.", "Our own script averages the atoms' charges, and gives any maximum of the density on a bond between two like atoms of a non-metal or metalloid to those atoms.", "Electrons between the atoms, as in an electride, count as an atom's unless the density has a maximum there.", "The values leave out spin–orbit coupling.", "The remaining notes are on the crystal's structure and ground state.", "A partly filled 5f shell has several states in r²SCAN, and a calculation can end in one that is up to 0.1 eV per atom above the lowest, with another gap and another ranking of the magnetic orders. In our tests, r²SCAN's volumes for metals with moments on plutonium ran from 6% too small to 10% too large.", "The ground state's moments on plutonium are the spins alone, without the orbital moments that spin–orbit coupling brings. The real moments on plutonium, and their order, may be quite different, and in many such metals they vanish.", "DFT can miss strong correlation in the 5f bands of plutonium, so the real states at the Fermi level may be quite different.", "Without a U, r²SCAN+rVV10 can turn an insulating oxide or halide with moments into a metal.", "r²SCAN+rVV10 can give a metal moments that are too large, or that the real one lacks, and can choose the wrong order."], "caution": "The crystal's structure or ground state is in some doubt; see the notes after the results.", "structure": {"cell": {"a": 7.802, "b": 3.928, "c": 13.701, "beta": 88.57}, "sites": [["Th", "2e", 0.057, 0.25, 0.1683], ["Pu", "2e", 0.5719, 0.25, 0.6525], ["Br", "2e", 0.1637, 0.25, 0.9405], ["Br", "2e", 0.2998, 0.25, 0.4952], ["Br", "2e", 0.6812, 0.25, 0.2629], ["Br", "2e", 0.6533, 0.25, 0.8695], ["Br", "2e", 0.9537, 0.25, 0.6676]], "relaxed_in": "r²SCAN+rVV10", "starting_structure": "a calculated one from the Alexandria database"}, "values": {"mean_charges_e": {"Th": 1.99, "Pu": 1.48, "Br": -0.69}, "mean_basin_volumes_Å3": {"Th": 23.6, "Pu": 23.4, "Br": 32.3}}, "ground_state": {"method": "r²SCAN+rVV10", "program": "our DFT code", "energy_above_hull_meV_per_atom": 39, "magnetic_order": "antiferromagnetic"}, "notes_on_the_results": {"notes": ["The remaining notes are on the crystal's structure and ground state.", "The crystal's relaxation moved far from the starting structure.", "The crystal's strongest bonds, judged by their lengths, formed layers before its relaxation, and now form a three-dimensional network."]}, "run_times": {"this_property": ["Our DFT code, r²SCAN+rVV10 single point with Bader charges (28 atoms, 112 k-points, spin-polarised): 12 min on 16 vCPUs (Intel Xeon)."]}}